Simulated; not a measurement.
{"formula": "Ag3VSe2S2", "space_group": "Cmm2", "property": "surface energy and band edges", "of": {"face": "(1 1 0)", "terminations": ["Ag, with Se at 1.55 Å beneath it as cut", "Se, with S at 0.21 Å beneath it as cut"]}, "method": {"name": "r²SCAN+rVV10 on a slab", "program": "dft"}, "notes": ["The slab's two sides differ, so its energy and stress are their means, and any pair of numbers is in the order of the terminations.", "The slab is bare and stoichiometric. A learned potential (PET-OMat) chose its cut.", "The remaining notes are on the crystal's structure and ground state.", "r²SCAN+rVV10 puts Cu's and Ag's filled d levels too high, so such a compound's gap is typically 0.6 to 1.1 eV too narrow, and can close."], "caution": "Some of these results are doubtful; see the notes after them.", "values": {"mean_surface_energy_J_per_m2": null, "ionisation_energy_eV": null, "electron_affinity_eV": null}, "structure": {"cell": {"a": 8.184, "b": 8.775, "c": 5.996}, "sites": [["Ag", "2a", 0, 0, 0], ["Ag", "4c", 0.25, 0.25, 0.5033], ["V", "2a", 0, 0, 0.4994], ["Se", "4d", 0.2411, 0, 0.7286], ["S", "4e", 0, 0.2061, 0.2837]], "relaxed_in": "r²SCAN+rVV10", "starting_structure": "a calculated one from the Open Quantum Materials Database", "slab": {"atoms": 32, "thickness_A": 23.9, "surface_cell": {"a": 6.0, "b": 6.0, "gamma": 90.0}}}, "ground_state": {"method": "r²SCAN+rVV10", "program": "dft", "energy_above_hull_meV_per_atom": 102, "magnetic_order": "none"}, "notes_on_the_results": {"notes": ["As cut, the slab has an electric field inside, from a polar cut or from charge that passes between its sides, and it wasn't relaxed. Another termination of this face needn't have one. Such a field tilts a slab's levels, and makes its energy depend on its thickness. So its figures are unreliable, and none is given as a value.", "The cut breaks 2.8 Ag–S (2.46 Å) and 2.8 Ag–Se (2.58 Å) bonds per nm², besides 2.8 Ag–V (3.00 Å) contacts, for the two new faces together."], "on_the_method": {"known_error": "None applies, since it gives no value."}}, "run_times": {"this_property": ["The learned potential PET-OMat, first guess at the structure, which DFT may not use (8 atoms): 12 s on 4 vCPUs (AMD EPYC).", "The learned potential PET-OMat, screening and relaxations of candidate slabs, 4 runs (at most 128 atoms): from 45 s (1 face) to 5.4 min (12 faces) on 16 vCPUs (AMD EPYC), summing to 9.5 min.", "r²SCAN+rVV10 single point, 25 runs: from 13 s (16 atoms, 96 k-points) to 2.5 min (48 atoms, 49 k-points, cell with vacuum) on 16 vCPUs (AMD EPYC), summing to 26 min.", "r²SCAN+rVV10 single point, 5 runs: from 17 s (8 atoms, 150 k-points) to 31 s (24 atoms, 6 k-points, cell with vacuum) on 4 vCPUs (AMD EPYC), summing to 1.8 min.", "r²SCAN+rVV10 relaxation in a fixed cell, 10 runs (cell with vacuum): from 35 s (32 atoms, 9 k-points, 5 steps) to 3.6 min (48 atoms, 25 k-points, 9 steps) on 16 vCPUs (AMD EPYC), summing to 14 min.", "r²SCAN+rVV10 single point with band energies, 4 runs (cell with vacuum): from 1.7 min (40 atoms, 20 k-points, bands at 29 k-points) to 2.6 min (48 atoms, 49 k-points, bands at 13 k-points) on 16 vCPUs (AMD EPYC), summing to 8.7 min.", "r²SCAN+rVV10 single point with band energies, 2 runs (8 atoms, bands at 1 k-point): 14 s (105 k-points) and 15 s (108 k-points) on 4 vCPUs (AMD EPYC).", "HSE06 single point with band energies (8 atoms, 105 k-points, bands at 7 k-points): 54 s on 16 vCPUs (AMD EPYC).", "HSE06 single point, 4 runs (cell with vacuum): from 72 s (24 atoms, 6 k-points) to 3.1 min (32 atoms, 9 k-points) on 16 vCPUs (AMD EPYC), summing to 9.1 min.", "Together these used 18 vCPU-hours.", "These runs were for 7 cuts of its faces together."]}}